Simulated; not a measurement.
{"formula": "C8H12Br2O4", "space_group": "P2_1/c", "property": "point defect", "of": {"defect": "O vacancy", "site": ["O", "4e", 0.1243, 0.0745, 0.1089]}, "method": {"name": "DD-RSH-CAM supercell at one k-point, with the atoms held where r²SCAN+rVV10 left them after a search in PBEsol, and corrected for its size", "program": "VASP 6.6.1, with our DFT code for the band gap and the permittivities, and pydefect 0.10.1 for the correction", "known_error": "Seven anion vacancies' levels were 0.2 eV from measured ones on average."}, "notes": ["Charges from +2 to −2 were calculated, in a supercell of 104 atoms whose images lie 8.7 Å apart. There, at one mean-value k-point, away from Γ, VASP relaxed 15 defect structures with PBEsol, and then, with r²SCAN+rVV10, the best at each charge that the defect held. A relaxation stops, often at its first step in the second functional, once it is predicted to gain under 4 meV more in the first or 8 meV in the second, and that gain is counted. One that runs out of steps may have up to 50 meV left. The size correction (after Kumagai and Oba) uses a static permittivity of 2.8 to 3.4 by axis. Of two sites it is on the one that is lowest at a charge of 0, by 2.77 eV in PBEsol. Its other charges were started only there, and on another site its levels may differ.", "VASP then ran DD-RSH-CAM on four of the defect's structures and on the perfect cell, with the atoms held. Those are the states that were stable in r²SCAN or might become so, and the hybrid hasn't tested any other charge. The valence-band top is the perfect cell's highest level, moved by r²SCAN's step from its k-point to the true top, and the gap of 8.2 eV is DD-RSH-CAM's by our DFT code. DD-RSH-CAM's share of exact exchange falls from 100% at short range to 38% at long range, which is the inverse of the crystal's electronic permittivity, and is half way between at 0.4 Å.", "Only the nearest neighbours are listed, so longer bonds may be left out.", "The remaining notes are on the crystal's structure and ground state.", "In a crystal of molecules, the gap in r²SCAN+rVV10 was typically 35 to 45% narrower than by G₀W₀ in our tests."], "caution": "Some of these results are doubtful; see the notes after them.", "structure": {"cell": {"a": 4.365, "b": 11.834, "c": 10.459, "beta": 90.84}, "sites": [["C", "4e", 0.0575, 0.0017, 0.3161], ["C", "4e", 0.0706, 0.0411, 0.4532], ["C", "4e", 0.2302, 0.0796, 0.2286], ["C", "4e", 0.2939, 0.1398, 0.0171], ["H", "4e", 0.0561, 0.6211, 0.0456], ["H", "4e", 0.1754, 0.0119, 0.7186], ["H", "4e", 0.1817, 0.124, 0.9256], ["H", "4e", 0.3072, 0.0609, 0.4805], ["H", "4e", 0.2836, 0.2291, 0.0417], ["H", "4e", 0.5322, 0.1122, 0.0167], ["O", "4e", 0.1243, 0.0745, 0.1089], ["O", "4e", 0.4451, 0.1373, 0.2637], ["Br", "4e", 0.2585, 0.6476, 0.7928]], "relaxed_in": "r²SCAN+rVV10", "starting_structure": "a measured one from the Crystallography Open Database"}, "values": {"host_band_gap_eV": 8.24, "stable_charges": [1, 0, -1, -2], "transition_levels": [{"charges": "+1/0", "above_valence_band_eV": 0.83, "below_conduction_band_eV": 7.41}, {"charges": "0/-1", "above_valence_band_eV": 6.41, "below_conduction_band_eV": 1.83}, {"charges": "-1/-2", "above_valence_band_eV": 7.53, "below_conduction_band_eV": 0.71}]}, "ground_state": {"method": "r²SCAN+rVV10", "program": "our DFT code", "energy_above_hull_meV_per_atom": 206, "magnetic_order": "none"}, "notes_on_the_results": {"notes": ["As the Fermi level rises through the gap, the defect's charge goes from +1 to 0, then −1, then −2. (+1/0) lies 0.83 eV above the valence-band top and 7.41 eV below the conduction-band bottom. (0/−1) lies 6.41 eV above the valence-band top and 1.83 eV below the conduction-band bottom. (−1/−2) lies 7.53 eV above the valence-band top and 0.71 eV below the conduction-band bottom.", "Counting from the valence-band top, the study from r²SCAN+rVV10's energies, in HSE06's gap of 5.7 eV, has (0/−1) at 4.62 eV. That puts (0/−1) 1.06 eV below HSE06's conduction-band bottom.", "At a charge of 0, one H atom nearby moves 1.8 Å, into the empty site, and then has 1 C at 1.09 Å, and two C have formed a bond of 1.50 Å. At a charge of +1, with one unpaired electron and 73% of the atoms' spin on one O, one H atom nearby moves 1.8 Å, into the empty site, and then has 1 C at 1.09 Å, and two C have formed a bond of 1.50 Å. At a charge of −1, with one unpaired electron and 71% of the atoms' spin on one C and one O, one H atom nearby moves 1.8 Å, into the empty site, and then has 1 C at 1.09 Å, and two C have formed a bond of 1.51 Å. At a charge of −2, one H atom nearby moves 1.6 Å towards the site, and then has 1 C at 1.09 Å, while 3 other H atoms move 0.8 to 1.0 Å, and two C have formed a bond of 1.51 Å.", "At a charge of +1, DD-RSH-CAM leaves a force of 1.8 eV/Å, net of any in the perfect cell, on an atom, so that state might gain up to some tenths of an eV by relaxing.", "At a charge of −2 at least one starting structure didn't settle, or rearranged the whole cell, and is left out.", "In the study in r²SCAN, the last hole at a charge of +1 is bound hardly more deeply, if at all, than one that traps itself in the perfect crystal, which gains 0.22 eV with its self-interaction avoided. So it may belong or pass to the host, and that charge may not be stable. In the study in r²SCAN, the last electron at a charge of −1 and −2 is bound hardly more deeply, if at all, than one that traps itself in the perfect crystal, which gains 1.36 eV with its self-interaction avoided. So it may belong or pass to the host, and those charges may not be stable. In our tests on nine oxides of Zn, Cd or main-group metals, DD-RSH-CAM's gap was always wider than the measured one, by 0.7 eV on average. So this gap may be too wide, and levels may lie nearer one edge or both than is given.", "The remaining notes are on the crystal's structure and ground state.", "Its volume ends 7% smaller than in the measured structure from which it began. The calculation leaves out thermal and zero-point expansion."]}, "run_times": {"this_property": ["Our DFT code, r²SCAN DFPT permittivity and Born charges with their ground state (52 atoms, 20 k-points, further k-points of its own for the field's response): 32 s on 16 vCPUs (Intel Xeon).", "Our DFT code, RPA@r²SCAN dielectric matrix at one q-point with its ground state (52 atoms, 2 k-points, 2,254 empty bands, 100 eV screening cutoff): 2.9 min on 16 vCPUs (Intel Xeon).", "Our DFT code, DD-RSH-CAM single point (52 atoms, 12 k-points): 3.9 min on 16 vCPUs (Intel Xeon).", "Our DFT code, DD-RSH-CAM's screened stand-in single point with band energies (52 atoms, 12 k-points, bands at 2 k-points): 3.4 min on 16 vCPUs (Intel Xeon).", "Our DFT code, r²SCAN single point, 2 runs (52 atoms): 7 s (20 k-points) and 10 s (84 k-points) on 16 vCPUs (AMD EPYC).", "Our DFT code, r²SCAN single point with band energies, 4 runs (52 atoms): from 6 s (20 k-points, bands at 10 k-points) to 22 s (20 k-points, bands at 58 k-points) on 16 vCPUs (AMD EPYC), summing to 52 s.", "Our DFT code, HSE06 single point with band energies (52 atoms, 12 k-points, bands at 2 k-points): 2.1 min on 16 vCPUs (AMD EPYC).", "Our DFT code, r²SCAN DFPT Γ-point phonons, permittivity and Born charges with their ground state (52 atoms, 20 k-points): 21 min on 16 vCPUs (Intel Xeon).", "pydefect, finite-size charge corrections, 19 runs: 2 to 4 s each on 4 vCPUs, summing to 48 s.", "Its runs, timed or not, include those on the perfect crystal, and the semilocal search for the defect's structures."]}}